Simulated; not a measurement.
{"step": "SiCH3* + H* → CH4* + Si*", "face": "NbSi₂(10-12)", "about": "Part of a network of reactions for the thermal atomic layer deposition of NbSi2 on itself. The slab was cut from the crystal at rev-vdW-DF2's lattice (a = 4.810, c = 6.607 Å), and is 7.6 Å thick, with its lowest 52% of atoms held and Si outermost. In rev-vdW-DF2 it had the lowest surface energy, by only 1 to 3%, of 24 endings of 6 low-index faces that aren't polar, each in its smallest cell, at chemical potentials midway between those of the film's equilibria with its two neighbouring solids. In rev-vdW-DF2's tests of this slab with Cl, CO and an adatom, a finer k-mesh than the energies' moved an energy of adsorption by up to 0.006 eV (0.5%), a wider cell (where the site was the same) by 0.01 eV (1.0%), and more held layers by 0.03 eV (2.5%), where the percentages are of those energies' mean size.", "method": "Plane-wave PAW DFT in our DFT code. rev-vdW-DF2 made the structures and vibrations, from starts that learned potentials proposed, and r²SCAN+rVV10, optB88-vdW and RPBE are single points on those structures. optB88-vdW is close kin to rev-vdW-DF2, so their agreement shows little, and RPBE has no dispersion, so it binds large fragments too weakly. A star marks what is adsorbed. Each fragment is alone in its cell on a clean face, where a film that grows is crowded and rough. Energies are electronic, with no zero-point energy unless they say so. The slab is Nb27Si60, with its lowest 45 atoms held, in a cell of 1.53 nm² by 25 Å, with a dipole correction. Its k-mesh is 2×2 shifted for structures and 3×3 shifted for energies, which are extrapolated from a Gaussian smearing of 0.2 eV. Each energy had a search for lower electronic states. rev-vdW-DF2's also tested for a magnet, and the other methods have spin only where it found one. Wavenumbers are with the slab held still, so by the reduced mass the stretch of a bond to one of its atoms is too low, by up to about half where that atom is much the lighter. Reactants and products are each at their lowest found, and apart, from runs that aren't among those timed here. Atoms count as bonded within 1.22 times the sum of their covalent radii plus 0.1 Å, and hollows of different stacking aren't told apart.", "search": "The learned potential PET-MAD began 18 scans and 40 guesses with the bonds half made, and refined the lowest, which it also tried at 24 other places. Another learned potential climbed from 32 copies of the lowest tops. DFT tried 3 of the lowest paths, and a lower one may exist. Moves between sites and conformers are taken to be faster than the step. One calculator jumped between all these structures, which is the likely cause of any warning on its trajectory's energy.", "known_errors": ["Against 15 barriers of small molecules on Ru, Rh, Ir and NiAl, derived from measurements (three are those of functionals that match molecular beams, one of them RPBE), the mean absolute error was 0.41 eV (46% of the mean size) in rev-vdW-DF2, 0.50 (55%) in r²SCAN+rVV10, 0.35 (39%) in optB88-vdW and 0.16 (18%) in RPBE. On average rev-vdW-DF2 put the 7 from the gas 0.56 eV (77%) too low, the 5 splittings on the surface 0.29 eV (31%) too low and the 3 recombinations 0.28 eV (22%) too high. In rev-vdW-DF2, 29 differences between them of over 0.2 eV (0.87 on average) were 58% off, and 86% had the right sign. So rev-vdW-DF2 missed our pass mark (0.2 eV and 25%, with differences under 50% off and 85% right in sign). RPBE met it. Trends between faces are barely tested. No measured case had a halogen, a precursor or a large ligand, or was on Mo or a silicide.", "A random 162 steps were searched again on PET-MAD alone, about three times as hard and from another seed. In rev-vdW-DF2 its top was over 0.1 eV lower (about 14% of a typical barrier) in 24, and that much higher in 11. Only 10 of the lower ones were converged saddles that lead to the products, and those were at most 0.5 eV lower.", "As a test of the program alone, VASP made r²SCAN+rVV10 single points on the same structures for 1099 steps of smaller fragments without spin. Its barriers differed from our DFT code's by a mean 0.004 eV (0.6% of their mean size), and by at most 0.03."], "outcome": "The top is a saddle that was converged on DFT's forces, with a negative curvature along its mode. DFT relaxations from its two sides gave the structures before and after it. Those could stop at 0.05 eV/Å, so either may be a shelf and no true minimum.", "top_above_the_reactants_eV": {"rev-vdW-DF2": 2.28, "r²SCAN+rVV10": 2.45, "optB88-vdW": 2.35, "RPBE": 2.26, "range": "0.19 eV, 8% of their mean size (0.17 eV without RPBE)"}, "reaction_energy_eV": {"rev-vdW-DF2": 0.63, "r²SCAN+rVV10": 0.78, "optB88-vdW": 0.49, "RPBE": 0.36, "range": "0.42 eV, 74% of their mean size (0.29 eV without RPBE)", "signs": "agree"}, "rates": {"about": "By transition-state theory, at kT/h over the highest in free energy of the top and the two sides, with no tunnelling, diffusion or count of equivalent paths. Where two fragments meet, a constant is per site, and is to be multiplied by both coverages. The adsorbate's atoms vibrate harmonically on a rigid slab, with imaginary modes and those under 50 cm⁻¹ raised to that, which understates the entropy of what is loosely bound.", "°C": [200, 300, 400], "forward": {"rev-vdW-DF2_zero_point_change_to_the_top_eV": -0.1, "rev-vdW-DF2_prefactor_over_the_top_at_300_°C_per_s": "9.6e+12", "log10_rate_constant_per_s": {"rev-vdW-DF2": [-10.3, -6.2, -3.3], "r²SCAN+rVV10": [-12.2, -7.7, -4.6], "optB88-vdW": [-11.1, -6.8, -3.8], "RPBE": [-10.1, -6.0, -3.1], "range": [2.1, 1.7, 1.5], "range_without_RPBE": [1.9, 1.5, 1.3]}}, "backward": {"rev-vdW-DF2_zero_point_change_to_the_top_eV": -0.16, "rev-vdW-DF2_prefactor_over_the_top_at_300_°C_per_s": "4.8e+10", "log10_rate_constant_per_s": {"rev-vdW-DF2": [-5.1, -2.3, -0.4], "r²SCAN+rVV10": [-5.3, -2.5, -0.6], "optB88-vdW": [-7.3, -4.2, -2.0], "RPBE": [-7.8, -4.6, -2.3], "range": [2.7, 2.3, 1.9], "range_without_RPBE": [2.2, 1.9, 1.6]}}}, "in_rev-vdW-DF2": {"apart": {"SiCH3*": "Si to 2 Nb and 2 Si", "H*": "H to 1 Nb and 1 Si", "CH4*": "no bond to the slab", "Si*": "Si to 1 Nb and 3 Si"}, "along_the_path": {"before": {"eV_against_the_top_on_the_structures_mesh": -2.1, "parting_C1–Si5_Å": 1.89, "forming_C1–H6_Å": 3.35, "bonded": "Si to 2 Nb and 2 Si; H to 1 Si"}, "top": {"eV_against_the_top_on_the_structures_mesh": 0.0, "parting_C1–Si5_Å": 2.14, "forming_C1–H6_Å": 1.4, "bonded": "Si to 2 Nb and 3 Si"}, "after": {"eV_against_the_top_on_the_structures_mesh": -1.36, "parting_C1–Si5_Å": 3.72, "forming_C1–H6_Å": 1.1, "bonded": "Si to 2 Nb and 3 Si"}}, "at_the_top": {"bonds_to_the_slab_Å": {"Si5–Si(s)": [2.48, 2.5, 2.91], "Si5–Nb(s)": [2.59, 2.65]}, "own_bonds_Å": {"C1–H2": 1.11, "C1–H3": 1.1, "C1–H4": 1.11, "C1–Si5": 2.14, "C1–H6": 1.4}, "bader_charge_e": -0.09, "bader_charges_e": {"C1": -0.5, "H2": 0.07, "H3": 0.06, "H4": 0.06, "Si5": 0.18, "H6": 0.04}, "work_function_eV": {"clean": 4.98, "with_it": 4.53}, "d_band_centre_of_the_bonded_atoms_when_clean_eV": 0.6, "largest_move_of_a_slab_atom_Å": 0.15, "wavenumbers_cm-1": "1371i 88 108 131 179 241 258 369 482 652 923 1060 1285 1380 1450 2877 2922 3051", "structure_Å": "C1 0.00 0.00 2.29; H2 -0.96 -0.40 2.68; H3 0.84 -0.45 2.84; H4 -0.07 1.08 2.53; Si5 0.71 0.56 0.35; H6 -0.26 -0.89 1.25; Nb(s) -1.04 0.21 -1.61; Nb(s) 2.03 -1.00 -1.24; Si(s) -0.21 2.67 -0.57; Si(s) -0.33 -2.09 -0.26; Si(s) 2.90 1.47 -0.41"}}, "run_times": ["a search for a fragment's poses with the learned potential PET-MAD (92 atoms): 267 s on 16 vCPUs (Intel Xeon).", "a search for a step's saddles with the learned potential PET-MAD (93 atoms): 1,923 s on 16 vCPUs (Intel Xeon).", "rev-vdW-DF2 search for a saddle and its ends in our DFT code, with the learned potential PET-MAD choosing the steps, 2 runs (93 atoms): 802 to 1,411 s each on 16 vCPUs (AMD EPYC, Intel Xeon).", "rev-vdW-DF2 relaxation of a slab in our DFT code (87 atoms): 33 s on 16 vCPUs (AMD EPYC).", "rev-vdW-DF2 single point on a slab in our DFT code, with a search for lower electronic states, 3 runs (87 to 93 atoms): 16 to 756 s each on 16 vCPUs (AMD EPYC, Intel Xeon).", "r²SCAN+rVV10 single point on a slab in our DFT code, with a search for lower electronic states, 2 runs (87 to 93 atoms): 89 to 161 s each on 16 vCPUs (AMD EPYC).", "optB88-vdW single point on a slab in our DFT code, with a search for lower electronic states, 2 runs (87 to 93 atoms): 48 to 73 s each on 16 vCPUs (AMD EPYC, Intel Xeon).", "RPBE single point on a slab in our DFT code, with a search for lower electronic states, 2 runs (87 to 93 atoms): 24 to 60 s each on 16 vCPUs (AMD EPYC, Intel Xeon).", "searches for saddles and their ends with a learned potential, and not DFT (93 atoms): 24 s on one shared H100.", "rev-vdW-DF2 force constants of an adsorbate by finite differences in our DFT code (93 atoms): 573 s on 16 vCPUs (AMD EPYC)."]}